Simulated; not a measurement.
{"formula": "CaB4O7", "space_group": "Pmn2_1", "property": "refractive index and optical absorption", "method": {"name": "r²SCAN by independent particles, moved to HSE06's gap, without excitons, local fields, phonons or spin–orbit coupling", "program": "dft", "known_error": "In our tests on 54 crystals with direct gaps over 1.2 eV, it missed the refractive index measured below the gap by 3% on average, while Abbe numbers were about a quarter too high, and absorption near the edge was often only half the measured."}, "notes": ["The onsets share the error of HSE06's gap. In our tests on 19 crystals other than halides to which it gave over 6 eV, HSE06 missed the measured gap, mostly an edge of absorption, by 0.65 eV on average, and was usually too narrow.", "The remaining notes are on the crystal's structure and ground state.", "A real form can lie above another if it is made at high pressure or temperature. DFT can also misrank two forms, as r²SCAN puts rutile above anatase, and hcp Co above bcc.", "The gap in r²SCAN is typically 20 to 30% too narrow, by our tests."], "caution": "The crystal's structure or ground state is in some doubt; see the notes after the results.", "structure": {"cell": {"a": 10.583, "b": 4.367, "c": 4.191}, "sites": [["Ca", "2a", 0, 0.1952, 0], ["B", "4b", 0.1205, 0.673, 0.4934], ["B", "4b", 0.2493, 0.8218, 0.0163], ["O", "2a", 0, 0.7831, 0.6033], ["O", "4b", 0.1336, 0.7229, 0.153], ["O", "4b", 0.1378, 0.3522, 0.5706], ["O", "4b", 0.2251, 0.8629, 0.6572]], "relaxed_in": "r²SCAN", "starting_structure": "a calculated one from the Materials Project"}, "values": {"refractive_index_at_long_wavelengths": 1.69, "electronic_permittivity": 2.87, "refractive_index_at_589_nm": 1.7, "birefringence_at_long_wavelengths": 0.003, "birefringence_at_589_nm": 0.003, "abbe_number": 100, "onset_of_direct_absorption_at_1_per_μm_eV": 8.95, "onset_above_band_gap_eV": 0.37, "onset_of_direct_absorption_at_10_per_μm_eV": 9.05, "direct_absorption_at_589_nm_per_μm": 0, "efficiency_of_an_ideal_solar_cell_0.5_μm_thick_by_direct_absorption_percent": 0.0}, "ground_state": {"method": "r²SCAN", "program": "dft", "energy_above_hull_meV_per_atom": 6, "magnetic_order": "none"}, "notes_on_the_results": {"notes": ["Every transition is moved up by 1.48 eV, which makes the least direct gap 8.93 eV, as in HSE06. The band gap in HSE06 is 8.59 eV, and without phonons nothing is absorbed between the two.", "The transition across r²SCAN's least direct gap, at Γ, is weak: its Kane energy 2|p|²/m is 0.14 eV, as a mean over polarisations (0.00 along a, 0.40 along b and 0.02 along c). That is summed over the 2 transitions within about 0.03 eV of the lowest. The first transition at that point whose mean Kane energy is 1 eV or more lies 1.05 eV higher.", "Some polarisation reaches 1 per μm at 8.93 eV, and at 9.02 eV all of them do, a spread of 0.08 eV. By axis, it is first reached at 9.02 eV along a, 8.93 eV along b and 8.98 eV along c.", "Up to 16 eV, the mean ε₂, smoothed, has a peak of 2.4 at 10.5 eV.", "The remaining notes are on the crystal's structure and ground state.", "The crystal lies 6 meV per atom above another structure of this formula, one from the Materials Project in space group P2_1/c."]}, "run_times": {"this_property": ["HSE06 single point with band energies (24 atoms, 36 k-points, bands at 2 k-points): 37 s on 16 vCPUs (AMD EPYC).", "r²SCAN single point with independent-particle optics, 2 runs (24 atoms, 80 k-points): 15 s (1 k-point for the optics, 52 empty bands) and 2.8 min (68 empty bands) on 4 vCPUs (AMD EPYC).", "Together these used 22 vCPU-minutes."]}}